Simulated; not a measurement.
{"step": "Ti(CH3CH(CH3)O)4* + H* → Ti(CH3CH(CH3)O)3* + CH3CH(CH3)OH*", "face": "C49-TiSi₂(021)", "about": "Part of a network of reactions for the thermal atomic layer deposition of TiSi2 on itself. The slab was cut from the crystal at rev-vdW-DF2's lattice (a = 3.537, b = 13.585, c = 3.572 Å), and is 8.6 Å thick, with its lowest 56% of atoms held and Si outermost. In rev-vdW-DF2 it had the lowest surface energy, by only 0.1%, of 34 endings of 9 low-index faces that aren't polar, each in its smallest cell, at chemical potentials midway between those of the film's equilibria with its two neighbouring solids. In rev-vdW-DF2's tests of this slab with Cl, CO and an adatom, a finer k-mesh than the energies' moved an energy of adsorption by up to 0.010 eV (0.7%), a wider cell (where the site was the same) by 0.01 eV (0.8%), and more held layers by 0.04 eV (3.3%), where the percentages are of those energies' mean size. By rev-vdW-DF2's static energies this ending would take up more Si even at the film's Si-poor limit, so a lone fragment here binds to a face that would probably be partly covered. The solid TiSi2 of a cycle's reactions is the usual form, against which this one's static energy is -0.015 eV an atom in rev-vdW-DF2. The film is taken to be this form of the crystal, though it may grow in another, or be amorphous.", "method": "Plane-wave PAW DFT in our DFT code. rev-vdW-DF2 made the structures and vibrations, from starts that learned potentials proposed, and r²SCAN+rVV10, optB88-vdW and RPBE are single points on those structures. optB88-vdW is close kin to rev-vdW-DF2, so their agreement shows little, and RPBE has no dispersion, so it binds large fragments too weakly. A star marks what is adsorbed. Each fragment is alone in its cell on a clean face, where a film that grows is crowded and rough. Energies are electronic, with no zero-point energy unless they say so. The slab is Ti42Si84, with its lowest 70 atoms held, in a cell of 1.90 nm² by 27.5 Å, with a dipole correction. Its k-mesh is 2×2 shifted for structures and 2×2 shifted for energies, which are extrapolated from a Gaussian smearing of 0.2 eV. Each energy had a search for lower electronic states. rev-vdW-DF2's also tested for a magnet, and the other methods have spin only where it found one. Wavenumbers are with the slab held still, so by the reduced mass the stretch of a bond to one of its atoms is too low, by up to about half where that atom is much the lighter. Reactants and products are each at their lowest found, and apart, from runs that aren't among those timed here. For a metal complex that any cycle doses, a whole silane, H2, O2, O3 and N2O, that is only among the forms in which it lands from the gas. Atoms count as bonded within 1.22 times the sum of their covalent radii plus 0.1 Å, and hollows of different stacking aren't told apart.", "search": "The learned potential PET-MAD began 36 scans and 80 guesses with the bonds half made, and refined the lowest. Another learned potential climbed from 32 copies of the lowest tops. DFT tried 3 of the lowest paths, and a lower one may exist. Moves between sites and conformers are taken to be faster than the step. One calculator jumped between all these structures, which is the likely cause of any warning on its trajectory's energy.", "known_errors": ["Against 15 barriers of small molecules on Ru, Rh, Ir and NiAl, derived from measurements (three are those of functionals that match molecular beams, one of them RPBE), the mean absolute error was 0.41 eV (46% of the mean size) in rev-vdW-DF2, 0.50 (55%) in r²SCAN+rVV10, 0.35 (39%) in optB88-vdW and 0.16 (18%) in RPBE. On average rev-vdW-DF2 put the 7 from the gas 0.56 eV (77%) too low, the 5 splittings on the surface 0.29 eV (31%) too low and the 3 recombinations 0.28 eV (22%) too high. In rev-vdW-DF2, 29 differences between them of over 0.2 eV (0.87 on average) were 58% off, and 86% had the right sign. So rev-vdW-DF2 missed our pass mark (0.2 eV and 25%, with differences under 50% off and 85% right in sign). RPBE met it. Trends between faces are barely tested. No measured case had a halogen, a precursor or a large ligand, or was on Mo or a silicide.", "In all 26 whole reactions that were checked against tabulated enthalpies (of metal halides, carbonyls and RuO₄), all four methods put the way from the gaseous precursor to the film too far uphill, by a mean 1.6 to 1.9 eV a molecule (47% to 57% of the mean size). Their spread doesn't show this error, and how it's shared among the steps is unknown.", "A random 162 steps were searched again on PET-MAD alone, about three times as hard and from another seed. In rev-vdW-DF2 its top was over 0.1 eV lower (about 14% of a typical barrier) in 24, and that much higher in 11. Only 10 of the lower ones were converged saddles that lead to the products, and those were at most 0.5 eV lower.", "As a test of the program alone, VASP made r²SCAN+rVV10 single points on the same structures for 1099 steps of smaller fragments without spin. Its barriers differed from our DFT code's by a mean 0.004 eV (0.6% of their mean size), and by at most 0.03."], "outcome": "The top is a saddle that was converged on DFT's forces, with a negative curvature along its mode. DFT relaxations from its two sides gave the structures before and after it. Those could stop at 0.05 eV/Å, so either may be a shelf and no true minimum. It's the highest point of a path of several stages, not all of which DFT followed.", "top_above_the_reactants_eV": {"r²SCAN+rVV10": 2.28, "optB88-vdW": 2.14, "RPBE": 2.06}, "reaction_energy_eV": {"rev-vdW-DF2": 0.7, "r²SCAN+rVV10": 0.79, "optB88-vdW": 0.83, "RPBE": 0.31, "range": "0.52 eV, 79% of their mean size (0.13 eV without RPBE)", "signs": "agree"}, "rates": {"about": "By transition-state theory, at kT/h over the highest in free energy of the top and the two sides, with no tunnelling, diffusion or count of equivalent paths. Where two fragments meet, a constant is per site, and is to be multiplied by both coverages. The adsorbate's atoms vibrate harmonically on a rigid slab, with imaginary modes and those under 50 cm⁻¹ raised to that, which understates the entropy of what is loosely bound.", "°C": [200, 300, 400], "forward": {"rev-vdW-DF2_zero_point_change_to_the_top_eV": -0.11, "rev-vdW-DF2_prefactor_over_the_top_at_300_°C_per_s": "3.0e+13", "log10_rate_constant_per_s": {"rev-vdW-DF2": [-7.5, -3.8, -1.2], "r²SCAN+rVV10": [-9.8, -5.7, -2.7], "optB88-vdW": [-8.3, -4.4, -1.7], "RPBE": [-7.4, -3.7, -1.1], "range": [2.4, 2.0, 1.6], "range_without_RPBE": [2.3, 1.9, 1.5]}}, "backward": {"rev-vdW-DF2_zero_point_change_to_the_top_eV": -0.19, "rev-vdW-DF2_prefactor_over_the_top_at_300_°C_per_s": "1.2e+12", "log10_rate_constant_per_s": {"rev-vdW-DF2": [-0.6, 1.7, 3.3], "r²SCAN+rVV10": [-1.9, 0.6, 2.4], "optB88-vdW": [0.1, 2.3, 3.8], "RPBE": [-4.5, -1.6, 0.5], "range": [4.6, 3.9, 3.3], "range_without_RPBE": [2.0, 1.7, 1.4]}}}, "in_rev-vdW-DF2": {"apart": {"Ti(CH3CH(CH3)O)4*": "Ti to 2 Si and 1 Ti; O to 1 Si (×2)", "H*": "H to 1 Si", "Ti(CH3CH(CH3)O)3*": "Ti to 4 Si and 1 Ti; O to 1 Si (×2)", "CH3CH(CH3)OH*": "O to 1 Si"}, "along_the_path": {"before": {"eV_against_the_top_on_the_structures_mesh": -1.77, "parting_Ti1–O34_Å": 2.09, "forming_O34–H46_Å": 3.92, "bonded": "Ti to 3 Si and 1 Ti; O to 1 Si (×2); H to 1 Si"}, "top": {"eV_against_the_top_on_the_structures_mesh": 0.0, "parting_Ti1–O34_Å": 2.19, "forming_O34–H46_Å": 1.32, "bonded": "Ti to 2 Si and 1 Ti; O to 1 Si (×2); H to 1 Si"}, "after": {"eV_against_the_top_on_the_structures_mesh": -0.89, "parting_Ti1–O34_Å": 2.24, "forming_O34–H46_Å": 0.99, "bonded": "Ti to 2 Si; O to 1 Si"}}, "at_the_top": {"bonds_to_the_slab_Å": {"Ti1–Si(s)": [3.02, 3.09], "Ti1–Ti(s)": [3.22], "O12–Si(s)": [1.77], "O34–Si(s)": [2.04], "H46–Si(s)": [1.86]}, "own_bonds_Å": {"C2–C6": 1.51, "C6–C8": 1.51, "Ti1–O12": 2.04, "C6–O12": 1.49, "C13–C17": 1.52, "C17–C19": 1.52, "Ti1–O23": 1.78, "C17–O23": 1.43, "C24–C28": 1.52, "C28–C30": 1.52, "Ti1–O34": 2.19, "C28–O34": 1.49, "C35–C39": 1.52, "C39–C41": 1.52, "Ti1–O45": 1.79, "C39–O45": 1.42}, "bader_charge_e": -0.4, "bader_charges_e": {"Ti1": 1.91, "C2": 0.02, "C6": 0.4, "C8": 0.02, "O12": -1.33, "C13": 0.02, "C17": 0.5, "C19": 0.03, "O23": -1.07, "C24": 0.01, "C28": 0.4, "C30": 0.01, "O34": -1.16, "C35": 0.02, "C39": 0.52, "C41": 0.03, "O45": -1.08}, "work_function_eV": {"clean": 4.95, "with_it": 3.64}, "d_band_centre_of_the_bonded_atoms_when_clean_eV": 1.01, "largest_move_of_a_slab_atom_Å": 0.21, "wavenumbers_cm-1": "1330i 22 36 43 47 53 61 64 76 77 84 87 92 105 111 124 129 144 162 165 180 196 199 215 222 223 233 245 255 260 268 282 289 316 334 381 391 407 409 418 422 426 438 447 504 523 561 578 584 736 781 844 850 875 884 897 902 903 910 911 912 914 914 934 979 990 1077 1079 1090 1105 1110 1113 1124 1126 1145 1147 1152 1163 1300 1301 1304 1306 1312 1313 1319 1335 1342 1344 1350 1352 1360 1362 1366 1368 1416 1419 1420 1422 1424 1426 1428 1432 1433 1435 1437 1438 1446 1450 1451 1456 2830 2875 2896 2939 2939 2941 2942 2942 2944 2945 2949 2952 3005 3007 3010 3011 3011 3013 3013 3015 3017 3017 3020 3025 3025 3029 3030 3032", "structure_Å": "Ti1 0.00 0.00 1.86; C2 -3.64 -0.11 2.91; H3 -2.97 0.25 3.72; H4 -3.91 0.74 2.27; H5 -4.56 -0.50 3.36; C6 -2.97 -1.20 2.11; H7 -3.69 -1.59 1.36; C8 -2.45 -2.34 2.96; H9 -1.94 -3.09 2.35; H10 -3.30 -2.83 3.46; H11 -1.76 -1.97 3.74; O12 -1.85 -0.65 1.31; C13 0.93 -3.72 3.21; H14 0.65 -3.92 2.17; H15 1.65 -4.49 3.52; H16 0.04 -3.79 3.85; C17 1.57 -2.34 3.34; H18 2.50 -2.33 2.72; C19 1.89 -1.99 4.78; H20 0.96 -2.01 5.38; H21 2.33 -0.99 4.86; H22 2.59 -2.72 5.20; O23 0.71 -1.34 2.79; C24 2.94 2.98 2.99; H25 2.04 3.59 2.83; H26 3.39 3.28 3.95; H27 3.65 3.22 2.18; C28 2.63 1.50 3.02; H29 1.94 1.26 3.85; C30 3.88 0.65 3.13; H31 4.62 0.94 2.37; H32 3.67 -0.42 3.01; H33 4.34 0.80 4.12; O34 1.88 1.11 1.79; C35 -1.94 3.17 3.56; H36 -2.87 2.61 3.74; H37 -1.96 4.08 4.18; H38 -1.91 3.48 2.51; C39 -0.71 2.34 3.91; H40 0.19 2.97 3.75; C41 -0.72 1.83 5.35; H42 -1.61 1.22 5.53; H43 0.17 1.22 5.55; H44 -0.73 2.68 6.05; O45 -0.60 1.23 3.03; H46 1.24 2.03 1.10; Ti(s) 0.47 0.26 -1.31; Si(s) -1.95 -0.29 -0.42; Si(s) -0.23 2.50 0.06; Si(s) 2.77 0.72 0.00"}}, "notes": ["Ti(CH3CH(CH3)O)4* is taken as it lands from the gas, with no full bond from its Ti to the slab. A form with one may be much lower, and may be the one in which it lands on another face.", "Whatever has over nine atoms other than H is in a wider cell than the rest. Each energy is taken against its own cell's clean slab."], "run_times": ["a search for a fragment's poses with the learned potential PET-MAD (171 atoms): 2,488 s on 16 vCPUs (AMD EPYC).", "a search for a step's saddles with the learned potential PET-MAD (172 atoms): 8,127 s on 16 vCPUs (AMD EPYC).", "rev-vdW-DF2 search for a saddle and its ends in our DFT code, with the learned potential PET-MAD choosing the steps (172 atoms): 5,600 s on 16 vCPUs (AMD EPYC).", "rev-vdW-DF2 relaxation of a slab in our DFT code (126 atoms): 64 s on 16 vCPUs (AMD EPYC).", "rev-vdW-DF2 single point on a slab in our DFT code, with a search for lower electronic states, 3 runs (126 to 172 atoms): 142 to 791 s each on 16 vCPUs (AMD EPYC, Intel Xeon).", "r²SCAN+rVV10 single point on a slab in our DFT code, with a search for lower electronic states, 2 runs (126 to 172 atoms): 245 to 318 s each on 16 vCPUs (Intel Xeon).", "optB88-vdW single point on a slab in our DFT code, with a search for lower electronic states, 2 runs (126 to 172 atoms): 140 to 161 s each on 16 vCPUs (Intel Xeon).", "RPBE single point on a slab in our DFT code, with a search for lower electronic states, 2 runs (126 to 172 atoms): 38 to 112 s each on 16 vCPUs (AMD EPYC, Intel Xeon).", "searches for saddles and their ends with a learned potential, and not DFT (172 atoms): 46 s on one shared H100.", "rev-vdW-DF2 force constants of an adsorbate by finite differences in our DFT code, 8 runs (172 atoms): 1,148 to 3,960 s each on 16 vCPUs (AMD EPYC, Intel Xeon)."]}